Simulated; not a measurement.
{"formula": "Ti2VAl2", "space_group": "Amm2", "property": "altermagnetism and spin splitting", "method": {"name": "r²SCAN", "program": "dft", "known_error": "Its classing of a given order agreed with a second analysis for all 137 antiferromagnets in our tests, so it is as sure as the calculated order and structure."}, "notes": ["The remaining notes are on the crystal's structure and ground state.", "r²SCAN can give a metal moments that are too large, or that the real one lacks, and can choose the wrong order."], "structure": {"cell": {"a": 2.68, "b": 4.346, "c": 13.415}, "sites": [["Ti", "2a", 0, 0, 0], ["Ti", "2a", 0, 0, 0.2004], ["V", "2a", 0, 0, 0.3956], ["Al", "2b", 0.5, 0, 0.5903], ["Al", "2b", 0.5, 0, 0.8095]], "relaxed_in": "r²SCAN", "starting_structure": "a calculated one from the Alexandria database"}, "values": {"is_altermagnet": false, "largest_spin_moment_within_a_sphere_μB": 1.37}, "ground_state": {"method": "r²SCAN", "program": "dft", "energy_above_hull_meV_per_atom": 84, "magnetic_order": "antiferromagnetic"}, "notes_on_the_results": {"notes": ["In the calculated order, spins are opposed in all of the V–V pairs at 2.68 Å. The real crystal's pattern can be another.", "It isn't an altermagnet, since a translation takes one spin's atoms to the other's, which makes the two spins' bands the same at every k-point. None of the orders that were searched is one."]}}